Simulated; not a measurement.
{"formula": "SrZn2N2", "space_group": "C2/m", "property": "band gap", "method": {"name": "HSE06, without phonons or spin–orbit coupling, but for the values that name the coupling", "program": "dft", "known_error": "In our tests on 150 semiconductors to which it gave 1 to 4 eV, HSE06 missed the measured gap by 0.3 eV on average, and was up to about 1 eV too narrow in ionic ones."}, "structure": {"cell": {"a": 6.32, "b": 10.253, "c": 6.263, "beta": 90.06}, "sites": [["Sr", "2a", 0, 0, 0], ["Sr", "4h", 0, 0.1759, 0.5], ["Zn", "4i", 0.3712, 0, 0.6501], ["Zn", "8j", 0.1422, 0.3372, 0.8627], ["N", "4i", 0.2654, 0, 0.3221], ["N", "8j", 0.1947, 0.3326, 0.1961]], "relaxed_in": "r²SCAN", "starting_structure": "a calculated one from the Alexandria database"}, "values": {"band_gap_eV": 1.64, "gap_type": "direct", "valence_top_at": "Γ", "conduction_bottom_at": "Γ", "least_direct_gap_eV": 1.64, "band_gap_with_spin_orbit_eV": 1.64}, "measured": ["Measured on Sr(ZnN)2 (P-3m1): band gap 1.6 eV (powder)."], "ground_state": {"method": "r²SCAN", "program": "dft", "energy_above_hull_meV_per_atom": 32, "band_gap_eV": 0.93, "magnetic_order": "none"}, "notes_on_the_results": {"notes": ["Spin–orbit coupling doesn't change the gap in r²SCAN on this structure, and so is taken not to change HSE06's.", "The remaining notes are on the crystal's structure and ground state.", "The crystal lies 32 meV per atom above another structure of this formula, one from the Materials Project in space group P-3m1."]}, "run_times": {"this_property": ["HSE06 single point (15 atoms, 81 k-points): 25 s on 16 vCPUs (Intel Xeon).", "r²SCAN+SOC single point with band energies (15 atoms, 72 k-points, with a search for the band edges over many further k-points): 10 s on 16 vCPUs (AMD EPYC).", "Together these used 9.3 vCPU-minutes.", "Of these, the runs added for a study of the band edges with spin–orbit coupling (methods run: r²SCAN+SOC) used 2.7 vCPU-minutes.", "A calculation may also rest on runs that weren't added for it."]}}